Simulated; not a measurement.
{"material": "amorphous SiO₂/largely crystalline HfO₂ with an oxide layer of W", "family": "dipole layers between amorphous silica and largely crystalline hafnia", "design": {"dopant": "W", "codopant": null, "share": 50}, "added_cations_1e14_per_cm2": {"W": 7.26}, "method": "Learned potentials made this structure. NEP89 quenched the two films, and PET-MAD relaxed them, and then, with every mass set to 25 u, melted the middle of the stack at 5000 K, held it at 3200 K for 4.5 ps, cooled it to 1400 K in 9 ps and then to 100 K, and relaxed it. r²SCAN at 500 eV (PAW, Γ point, dipole correction) then relaxed it for up to 12 steps, towards 0.12 eV/Å. Atoms tagged 0 stayed where the potentials put them, and those tagged 2 moved as one body. The undoped stacks' and crystalline oxides' values were calculated beforehand in the DFT code, with the same PAW files. A threshold shift is the vacuum step of a blank, which is the same stack with a layer of HfO₂, less this stack's.", "check_against_measurements": "This method missed its check: for six elements, differences between mean shifts were 0.32 V off, where 0.25 was allowed and predicting no change gives 0.44. That supports a large change's direction, and not its size. The other quantities are unchecked. No measured shift was compared for W.", "limits": "There is no silicon channel, gate metal or fixed charge, and the layer was put at the interface by hand. The potentials have no explicit long-range electrostatics. PET-MAD's energies favour large dipoles more than r²SCAN's do, so it probably exaggerates differences between layers. The slab's free faces can set its gap. The melt's height is fixed by an assumed volume for each oxide, which the added thickness mostly repeats.", "note": "This is one small glass. Its step scatters from glass to glass by 0.6 to 1.2 V, depending on the layer, so only the mean of many is a prediction. A state's shares are as the DFT code divides it among the atoms, and another division would give other shares.", "zero_of_the_shifts": "The blank only adds HfO₂ to HfO₂, which should shift nothing, yet its vacuum step lies 0.26 ± 0.05 V from that of the stack with no layer, for an unknown cause. So the zero of these shifts is unsure by about that much, and those from the blank were mostly more negative than the measured ones. This layer's mean shift is negative from the blank and positive from the stack with no layer, so the calculation doesn't show which way it moves a threshold.", "threshold_shift_of_all_cells_V": {"mean": -0.239, "standard_error": 0.08, "cells": 127, "mean_from_the_stack_with_no_layer": 0.022}, "r2SCAN": {"vacuum_step_hafnia_less_silica_eV": 0.291, "slab_gap_eV": 2.482, "highest_filled_state_shares": {"O": 0.95, "Si": 0.0, "Hf": 0.05, "W": 0.0}, "lowest_empty_state_shares": {"O": 0.41, "Si": 0.01, "Hf": 0.03, "W": 0.55}, "threshold_shift_V": -1.656, "largest_force_left_eV_per_angstrom": 0.797, "dopants": {"W": {"effective_coordination_number": 4.12, "oxygen_bond_angstrom": 1.799, "share_of_its_oxygens_on_Si": 0.18, "share_of_its_oxygens_on_Hf": 0.64}}, "Si_O_Si_bridges": 45, "oxygens_on_one_Si": 6, "O_O_bonds": 0}, "structure_from_the_learned_potentials": {"cell_angstrom": [10.5, 10.5, 31.0], "elements": "O O O O O Si Si O Si Si Si Si O O O O O O Si O O O Si O Si Si O Si Si O O O O O O Si O O O O Si O O O O Si Si Si O O O Si Si Si O O O O O O O Si O O O Si O O Si Si O O Hf O O O Hf Hf O O O O Hf O O Hf O O Hf O Hf O O O Hf O O O O O Hf Hf O O O O O O O Hf O O O O O O O Hf Hf Hf Hf O O O O O Hf O O Hf Hf O O Hf Hf O O Hf Hf O Hf Hf O O O O O O O W O O O O O O O O W W O O O W O O W O W O W O W O O O", "tags": "00011101110100101100001110110011101000110001010010101100001001111000111112211211212111211122221112222112222221121112112221112222221211211211122111111111111111111111111111111111", "positions_angstrom": [[0.65, 7.372, 8.813], [7.923, 1.244, 9.041], [8.606, 9.774, 6.028], [6.081, 3.382, 14.788], [2.874, 9.306, 10.652], [7.712, 6.807, 10.208], [7.054, 9.508, 6.471], [6.558, 7.305, 11.246], [8.023, 2.823, 9.39], [5.28, 6.454, 11.766], [3.577, 5.791, 7.403], [2.039, 0.184, 13.332], [9.646, 9.429, 8.336], [1.666, 3.479, 5.476], [8.943, 7.814, 10.33], [0.365, 2.667, 7.574], [0.098, 5.024, 11.41], [4.161, 7.538, 12.227], [6.63, 6.561, 7.206], [2.725, 1.775, 7.098], [2.504, 6.864, 6.804], [7.392, 6.573, 8.651], [2.286, 4.525, 14.768], [1.706, 0.804, 11.841], [5.134, 3.852, 13.493], [6.426, 0.661, 8.779], [5.553, 0.904, 10.172], [9.155, 4.377, 11.437], [10.016, 9.482, 6.768], [9.395, 3.806, 5.704], [8.111, 5.367, 10.766], [4.837, 5.616, 10.463], [2.049, 1.702, 17.402], [0.58, 0.2, 6.585], [3.623, 0.484, 13.733], [1.262, 1.297, 7.588], [8.175, 3.65, 8.017], [7.003, 2.709, 5.777], [6.642, 3.252, 10.127], [5.196, 2.759, 12.275], [0.353, 3.848, 6.428], [1.536, 0.612, 9.016], [5.041, 6.431, 7.495], [4.066, 3.145, 9.883], [3.737, 4.37, 6.658], [2.735, 8.238, 11.889], [5.783, 1.675, 6.086], [3.136, 2.977, 6.092], [9.172, 3.042, 10.526], [4.432, 2.27, 5.359], [10.265, 0.179, 16.814], [7.929, 3.869, 6.43], [3.575, 4.68, 10.087], [1.636, 10.385, 10.47], [6.676, 9.743, 8.044], [6.801, 7.912, 6.301], [5.627, 1.62, 7.721], [6.175, 0.134, 5.645], [3.688, 3.98, 14.192], [0.434, 5.36, 7.044], [0.163, 8.031, 6.351], [10.161, 8.469, 9.524], [0.332, 9.446, 10.614], [1.098, 0.695, 14.544], [2.13, 9.055, 13.169], [0.928, 6.899, 7.257], [2.892, 5.455, 8.835], [7.207, 5.324, 6.319], [5.336, 2.471, 10.658], [1.473, 5.533, 12.012], [2.615, 4.604, 11.37], [1.69, 7.058, 11.566], [10.395, 7.849, 20.386], [1.556, 0.118, 23.628], [10.301, 8.223, 25.638], [8.996, 4.891, 15.885], [1.569, 5.059, 21.601], [3.304, 1.535, 24.111], [8.482, 6.275, 19.801], [1.702, 3.457, 20.31], [6.805, 0.165, 25.582], [3.411, 4.148, 22.124], [10.302, 6.783, 24.114], [3.056, 7.21, 18.191], [7.72, 9.611, 17.48], [8.586, 5.03, 21.524], [5.052, 7.898, 23.824], [10.074, 1.335, 21.953], [1.785, 10.33, 21.52], [9.347, 0.741, 19.452], [5.053, 9.371, 25.213], [8.564, 5.369, 23.628], [3.303, 0.166, 25.584], [8.55, 7.895, 23.826], [10.442, 2.462, 20.392], [1.492, 6.226, 19.873], [7.161, 6.554, 22.02], [6.799, 8.224, 25.641], [5.053, 2.649, 23.821], [6.804, 5.414, 25.583], [5.053, 4.121, 25.211], [3.348, 7.689, 20.338], [6.757, 4.019, 21.75], [10.306, 5.414, 25.588], [3.303, 5.416, 25.586], [3.304, 8.225, 25.639], [8.564, 0.118, 23.628], [1.555, 5.368, 23.629], [10.305, 0.163, 25.586], [8.772, 5.087, 18.11], [2.943, 6.665, 21.977], [8.554, 2.646, 23.826], [3.388, 1.241, 21.912], [10.328, 9.352, 21.678], [3.54, 9.254, 21.651], [1.552, 7.896, 23.827], [10.289, 3.958, 21.85], [6.867, 7.723, 20.506], [3.302, 6.786, 24.113], [6.801, 6.785, 24.114], [1.554, 9.371, 25.214], [5.461, 8.289, 17.382], [6.815, 1.254, 22.057], [6.754, 0.228, 19.853], [5.058, 0.122, 23.628], [10.305, 2.974, 25.635], [8.554, 9.37, 25.213], [6.802, 2.975, 25.637], [1.556, 2.646, 23.824], [1.556, 4.12, 25.213], [8.355, 10.478, 21.459], [3.306, 2.974, 25.638], [5.173, 8.653, 19.809], [3.076, 2.285, 19.26], [6.802, 1.536, 24.112], [1.676, 8.786, 20.106], [0.18, 5.644, 17.77], [8.557, 4.12, 25.213], [5.164, 0.097, 21.411], [6.768, 9.153, 21.889], [5.71, 10.195, 18.294], [10.305, 1.533, 24.111], [5.054, 5.371, 23.627], [5.062, 6.06, 20.482], [9.828, 6.758, 13.942], [1.496, 1.074, 19.931], [8.529, 8.84, 20.008], [10.039, 2.727, 16.933], [8.668, 4.26, 13.011], [4.9, 10.077, 14.762], [4.39, 2.859, 17.34], [10.272, 6.482, 21.9], [6.392, 0.296, 14.379], [4.535, 0.022, 16.427], [5.131, 5.65, 16.374], [5.195, 8.285, 14.835], [7.003, 4.055, 17.687], [1.446, 3.2, 15.164], [5.033, 4.502, 21.426], [9.311, 9.92, 18.166], [5.562, 5.325, 12.925], [10.264, 8.419, 18.289], [6.602, 1.447, 17.081], [2.012, 5.793, 17.894], [7.54, 6.634, 17.284], [9.029, 3.778, 19.638], [5.979, 3.027, 16.669], [1.535, 5.326, 13.6], [8.636, 5.613, 14.331], [7.177, 6.65, 14.632], [0.785, 1.773, 16.194], [2.811, 4.339, 18.382], [6.108, 7.062, 16.266], [2.32, 5.531, 16.038], [4.726, 3.319, 20.114], [4.258, 0.645, 19.345]]}, "structure_after_r2SCAN": {"cell_angstrom": [10.5, 10.5, 31.0], "elements": "O O O O O Si Si O Si Si Si Si O O O O O O Si O O O Si O Si Si O Si Si O O O O O O Si O O O O Si O O O O Si Si Si O O O Si Si Si O O O O O O O Si O O O Si O O Si Si O O Hf O O O Hf Hf O O O O Hf O O Hf O O Hf O Hf O O O Hf O O O O O Hf Hf O O O O O O O Hf O O O O O O O Hf Hf Hf Hf O O O O O Hf O O Hf Hf O O Hf Hf O O Hf Hf O Hf Hf O O O O O O O W O O O O O O O O W W O O O W O O W O W O W O W O O O", "tags": "00011101110100101100001110110011101000110001010010101100001001111000111112211211212111211122221112222112222221121112112221112222221211211211122111111111111111111111111111111111", "positions_angstrom": [[0.65, 7.372, 8.813], [7.923, 1.244, 9.041], [8.606, 9.774, 6.028], [6.175, 3.354, 14.569], [2.932, 9.283, 10.553], [7.775, 6.802, 10.194], [7.054, 9.508, 6.471], [6.627, 7.326, 11.208], [8.054, 2.814, 9.381], [5.348, 6.471, 11.694], [3.577, 5.791, 7.403], [2.396, 0.215, 13.233], [9.646, 9.429, 8.336], [1.666, 3.479, 5.476], [8.988, 7.824, 10.322], [0.365, 2.667, 7.574], [0.266, 5.074, 10.996], [4.238, 7.548, 12.163], [6.63, 6.561, 7.206], [2.725, 1.775, 7.098], [2.504, 6.864, 6.804], [7.392, 6.573, 8.651], [2.328, 4.614, 14.598], [1.899, 0.83, 11.778], [5.174, 3.885, 13.387], [6.426, 0.661, 8.779], [5.558, 0.896, 10.162], [9.35, 4.396, 11.272], [10.016, 9.482, 6.768], [9.395, 3.806, 5.704], [8.196, 5.364, 10.752], [4.924, 5.648, 10.367], [2.766, 1.612, 17.102], [0.58, 0.2, 6.585], [4.042, 0.336, 13.302], [1.262, 1.297, 7.588], [8.175, 3.65, 8.017], [7.003, 2.709, 5.777], [6.693, 3.245, 10.136], [5.167, 2.785, 12.187], [0.353, 3.848, 6.428], [1.536, 0.612, 9.016], [5.041, 6.431, 7.495], [4.136, 3.165, 9.777], [3.737, 4.37, 6.658], [2.821, 8.253, 11.827], [5.783, 1.675, 6.086], [3.136, 2.977, 6.092], [9.266, 3.03, 10.428], [4.432, 2.27, 5.359], [10.55, 0.441, 16.508], [7.929, 3.869, 6.43], [3.668, 4.692, 10.037], [1.706, 10.383, 10.456], [6.676, 9.743, 8.044], [6.801, 7.912, 6.301], [5.627, 1.62, 7.721], [6.175, 0.134, 5.645], [3.714, 4.026, 14.043], [0.434, 5.36, 7.044], [0.163, 8.031, 6.351], [10.198, 8.495, 9.532], [0.389, 9.461, 10.616], [1.715, 0.849, 14.508], [2.256, 9.09, 13.096], [0.928, 6.899, 7.257], [2.892, 5.455, 8.835], [7.207, 5.324, 6.319], [5.362, 2.474, 10.608], [1.539, 5.533, 11.837], [2.771, 4.621, 11.361], [1.785, 7.071, 11.502], [10.934, 7.98, 20.008], [2.105, 0.3, 23.233], [10.85, 8.406, 25.243], [9.668, 5.095, 15.666], [2.11, 5.183, 21.243], [3.853, 1.717, 23.716], [9.026, 6.492, 19.463], [2.236, 3.586, 19.976], [7.354, 0.347, 25.188], [3.943, 4.302, 21.804], [10.851, 6.965, 23.719], [3.575, 7.299, 17.852], [8.146, 9.575, 17.107], [9.11, 5.183, 21.169], [5.601, 8.08, 23.429], [10.632, 1.491, 21.53], [2.278, 10.469, 21.116], [9.8, 0.88, 19.11], [5.602, 9.553, 24.818], [9.113, 5.552, 23.233], [3.852, 0.348, 25.189], [9.099, 8.078, 23.431], [10.95, 2.64, 19.925], [2.065, 6.362, 19.549], [7.676, 6.718, 21.646], [7.348, 8.406, 25.246], [5.602, 2.831, 23.426], [7.353, 5.596, 25.188], [5.602, 4.303, 24.816], [3.897, 7.832, 19.974], [7.297, 4.187, 21.488], [10.855, 5.597, 25.193], [3.852, 5.598, 25.191], [3.853, 8.408, 25.244], [9.113, 0.3, 23.233], [2.104, 5.55, 23.234], [10.854, 0.346, 25.191], [9.231, 5.27, 17.821], [3.524, 6.818, 21.606], [9.102, 2.829, 23.431], [3.924, 1.46, 21.376], [10.856, 9.477, 21.295], [4.091, 9.427, 21.25], [2.101, 8.078, 23.432], [10.817, 4.117, 21.429], [7.412, 7.875, 20.133], [3.85, 6.968, 23.718], [7.35, 6.967, 23.719], [2.102, 9.553, 24.818], [5.774, 8.399, 16.938], [7.37, 1.414, 21.642], [7.252, 0.321, 19.426], [5.607, 0.304, 23.233], [10.854, 3.156, 25.24], [9.102, 9.552, 24.818], [7.35, 3.157, 25.242], [2.105, 2.828, 23.429], [2.104, 4.302, 24.818], [8.909, 10.667, 21.079], [3.854, 3.156, 25.242], [5.726, 8.723, 19.375], [3.666, 2.362, 19.117], [7.351, 1.719, 23.717], [2.214, 8.911, 19.737], [0.637, 5.806, 17.616], [9.106, 4.302, 24.818], [5.726, 0.246, 21.006], [7.306, 9.313, 21.492], [6.164, 10.274, 17.907], [10.854, 1.715, 23.716], [5.603, 5.553, 23.232], [5.614, 6.186, 20.107], [10.071, 7.08, 13.606], [1.989, 1.19, 19.551], [9.074, 9.014, 19.618], [10.92, 2.794, 17.442], [9.117, 4.276, 12.885], [5.473, 10.149, 14.281], [4.982, 2.898, 17.286], [10.815, 6.643, 21.527], [6.864, 0.484, 13.759], [5.154, 0.169, 15.928], [5.435, 5.767, 16.087], [5.904, 8.377, 14.408], [7.581, 4.147, 17.176], [1.494, 3.358, 15.162], [5.582, 4.68, 21.14], [9.682, 10.016, 17.862], [5.612, 5.348, 12.837], [10.795, 8.634, 17.891], [7.185, 1.474, 16.751], [2.476, 5.918, 17.594], [7.888, 6.737, 17.025], [9.387, 3.968, 19.345], [6.454, 3.023, 16.413], [1.395, 5.2, 13.407], [9.182, 5.725, 14.099], [7.554, 6.388, 14.39], [1.3, 1.86, 16.227], [3.25, 4.42, 17.968], [6.485, 7.118, 15.949], [2.528, 5.778, 15.683], [5.319, 3.446, 19.857], [4.764, 0.676, 18.992]]}, "run_times": ["melt and quench of 2 cells with the learned potential PET-MAD, 64 runs (176 atoms): 2,266 to 5,828 s each on 4 vCPUs (AMD EPYC, Intel Xeon).", "r²SCAN relaxation, 126 runs (176 atoms): 113 to 816 s each on 16 vCPUs (AMD EPYC, Intel Xeon).", "HSE06 single point, 4 runs (176 atoms): 574 to 992 s each on 16 vCPUs (AMD EPYC, Intel Xeon).", "r²SCAN relaxation (176 atoms): 554 s on 16 vCPUs (AMD EPYC)."]}